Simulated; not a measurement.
{"material": "amorphous SiO₂/largely crystalline HfO₂ with an oxide layer of 50% Ca and 50% La, at 3.6×10¹⁴ cations/cm²", "family": "thinner and thicker dipole layers between amorphous silica and largely crystalline hafnia", "design": {"dopant": "Ca", "codopant": "La", "share": 50, "cations": 4}, "added_cations_1e14_per_cm2": {"Ca": 1.81, "La": 1.81}, "method": "Learned potentials made this structure. NEP89 quenched the two films, and PET-MAD relaxed them, and then, with every mass set to 25 u, melted the middle of the stack at 5000 K, held it at 3200 K for 4.5 ps, cooled it to 1400 K in 9 ps and then to 100 K, and relaxed it. r²SCAN at 500 eV (PAW, Γ point, dipole correction) then relaxed it for up to 12 steps, towards 0.12 eV/Å. Atoms tagged 0 stayed where the potentials put them, and those tagged 2 moved as one body. The undoped stacks' and crystalline oxides' values were calculated beforehand in the DFT code, with the same PAW files. A threshold shift is the vacuum step of a blank, which is the same stack with a layer of HfO₂, less this stack's. The blank's layer has as many cations as this one. What HSE06 adds to the blank is taken from a blank with eight. No cell was tested for whether bonds still join the silica to the hafnia.", "check_against_measurements": "At this dose the method failed its check. With La, Al and Y, mean shifts from the blank were 0.165 V off, where predicting no shift gives 0.166, though the three came out in the measured order. From the stack with no layer, which wasn't the check's zero, they were 0.05 V off. The measured values were interpolated or scaled from other doses, and the other elements and quantities are unchecked at this one. No measured shift was compared for Ca. Measured with La alone, in other stacks: −55 mV for each 10¹⁴/cm² (Suarez-Segovia et al., IEEE Electron Device Letters), and −0.35 V from a cap of unknown dose (Sato et al., VLSI Symposium 2008).", "limits": "There is no silicon channel, gate metal or fixed charge, and the layer was put at the interface by hand. The potentials have no explicit long-range electrostatics. PET-MAD's energies favour large dipoles more than r²SCAN's do, so it probably exaggerates differences between layers. The slab's free faces can set its gap. The melt's height is fixed by an assumed volume for each oxide, which the added thickness mostly repeats.", "note": "This is one small glass. Its step scatters from glass to glass by 0.6 to 1.2 V, depending on the layer, so only the mean of many is a prediction. A state's shares are as the DFT code divides it among the atoms, and another division would give other shares.", "zero_of_the_shifts": "The blank only adds HfO₂ to HfO₂, which should shift nothing, yet its vacuum step lies 0.21 ± 0.05 V from that of the stack with no layer, for an unknown cause. So the zero of these shifts is unsure by about that much, and those from the blank were mostly more negative than the measured ones.", "threshold_shift_of_all_cells_V": {"mean": -0.35, "standard_error": 0.078, "cells": 127, "mean_from_the_stack_with_no_layer": -0.136}, "r2SCAN": {"vacuum_step_hafnia_less_silica_eV": -1.695, "slab_gap_eV": 3.645, "highest_filled_state_shares": {"O": 0.93, "Si": 0.05, "Hf": 0.0, "La": 0.0, "Ca": 0.02}, "lowest_empty_state_shares": {"O": 0.38, "Si": 0.0, "Hf": 0.56, "La": 0.06, "Ca": 0.0}, "threshold_shift_V": 0.695, "largest_force_left_eV_per_angstrom": 0.116, "dopants": {"Ca": {"effective_coordination_number": 4.07, "oxygen_bond_angstrom": 2.284, "share_of_its_oxygens_on_Si": 0.57, "share_of_its_oxygens_on_Hf": 0.57}, "La": {"effective_coordination_number": 4.97, "oxygen_bond_angstrom": 2.44, "share_of_its_oxygens_on_Si": 0.33, "share_of_its_oxygens_on_Hf": 0.75}}, "Si_O_Si_bridges": 44, "oxygens_on_one_Si": 8, "O_O_bonds": 0}, "structure_from_the_learned_potentials": {"cell_angstrom": [10.5, 10.5, 28.0], "elements": "O O Si O O O O Si Si O O Si O O O Si O O Si Si Si O O Si O O O Si O O Si Si O O O O O Si Si O O O Si Si O O Si O O Si O O O O O O O O O Si O Si Si O O O O Si Si O O Si O Hf O Hf O Hf Hf O O Hf Hf O O O O Hf O O O O O O O Hf O Hf O Hf O Hf O O Hf O O Hf O O O Hf O Hf O O O O O Hf O O O Hf O O O O Hf Hf O Hf Hf Hf O O O Hf O O O O O Hf La O O O Ca La O Ca O", "tags": "011101000101001110010010000011001100010010101110111010100001101011110111112211121121222211222112111112122111222222221111121112121221121222211222111111111", "positions_angstrom": [[2.293, 9.936, 7.311], [7.922, 0.523, 9.906], [5.12, 7.455, 12.27], [2.656, 5.621, 10.774], [10.026, 10.475, 7.517], [9.809, 5.987, 12.332], [7.614, 9.796, 6.208], [3.198, 8.731, 6.717], [0.568, 2.601, 8.784], [6.451, 0.264, 13.268], [9.346, 1.275, 5.42], [5.156, 0.027, 12.351], [1.461, 1.271, 8.792], [9.196, 4.045, 5.551], [5.607, 3.138, 12.513], [6.568, 6.084, 9.914], [4.557, 9.007, 12.359], [6.15, 9.936, 8.363], [1.002, 10.329, 8.211], [6.935, 3.726, 11.833], [3.392, 6.002, 7.593], [3.493, 7.612, 7.87], [7.586, 4.721, 12.922], [0.441, 7.893, 5.917], [5.853, 1.203, 6.402], [0.282, 7.858, 7.558], [1.754, 5.787, 7.66], [6.083, 5.442, 6.859], [8.076, 6.6, 10.268], [5.43, 0.358, 10.783], [0.398, 6.431, 8.369], [9.341, 2.633, 6.34], [6.57, 4.537, 10.474], [3.558, 3.134, 10.872], [2.081, 8.043, 5.645], [0.166, 2.857, 7.242], [4.703, 9.292, 6.235], [2.93, 4.343, 9.91], [6.062, 10.117, 6.747], [10.09, 9.16, 5.336], [3.152, 3.443, 13.586], [6.029, 2.026, 8.862], [7.041, 7.452, 14.581], [9.2, 10.286, 6.111], [0.752, 9.553, 9.657], [1.492, 3.754, 9.381], [0.176, 9.635, 11.17], [9.614, 5.577, 7.773], [9.892, 0.555, 11.555], [4.029, 2.767, 12.387], [9.751, 2.474, 9.718], [6.267, 6.156, 8.302], [6.566, 7.522, 13.052], [4.55, 5.86, 6.392], [1.274, 9.405, 12.326], [10.116, 6.56, 5.405], [7.469, 5.895, 6.086], [5.995, 3.833, 6.863], [8.076, 2.392, 7.32], [6.354, 0.564, 9.508], [4.168, 6.457, 13.057], [9.087, 5.544, 6.196], [8.898, 1.532, 10.689], [3.85, 4.76, 8.563], [9.558, 8.456, 11.382], [2.784, 9.599, 15.333], [5.517, 7.009, 10.738], [9.479, 6.894, 10.98], [6.465, 2.39, 7.345], [8.019, 2.505, 11.653], [0.191, 6.578, 9.943], [8.907, 5.361, 13.594], [3.454, 6.91, 17.415], [8.278, 0.89, 18.571], [4.7, 0.601, 20.655], [8.192, 1.863, 22.234], [8.409, 6.563, 14.562], [1.239, 5.708, 18.383], [9.913, 3.382, 16.247], [6.438, 3.014, 22.663], [8.147, 4.539, 17.007], [6.644, 8.606, 17.222], [9.938, 4.449, 21.132], [9.957, 2.077, 18.239], [4.699, 5.851, 20.649], [9.945, 0.572, 22.608], [1.188, 0.606, 20.65], [4.694, 7.11, 22.231], [6.435, 4.541, 18.978], [6.239, 7.055, 18.47], [9.947, 8.264, 22.661], [8.195, 8.579, 20.848], [4.696, 8.578, 20.842], [6.528, 1.945, 18.679], [1.839, 6.916, 14.493], [4.692, 1.863, 22.234], [9.748, 4.284, 14.427], [4.7, 5.677, 18.448], [8.264, 10.144, 17.021], [6.466, 3.224, 17.114], [10.206, 9.17, 15.137], [1.189, 1.864, 22.233], [5.978, 7.034, 15.738], [1.189, 3.33, 20.841], [1.191, 7.114, 22.228], [2.995, 9.85, 19.017], [4.947, 4.546, 16.799], [1.417, 8.742, 14.189], [6.448, 0.573, 22.606], [4.692, 3.325, 20.839], [2.941, 5.821, 22.593], [9.944, 9.701, 21.134], [8.187, 5.856, 20.651], [2.94, 4.444, 21.129], [8.189, 3.329, 20.843], [1.183, 5.854, 20.648], [4.777, 9.526, 17.157], [2.931, 4.783, 19.041], [0.984, 7.626, 17.724], [9.992, 8.926, 17.142], [8.56, 7.548, 17.559], [2.942, 8.261, 22.659], [2.903, 1.723, 18.028], [4.772, 0.712, 18.371], [0.926, 4.549, 16.866], [6.442, 5.821, 22.607], [9.919, 5.096, 19.035], [6.442, 8.263, 22.664], [2.811, 8.826, 17.274], [6.447, 9.696, 21.137], [8.2, 0.606, 20.652], [1.152, 1.001, 18.605], [8.059, 5.834, 18.504], [6.44, 4.448, 21.133], [1.165, 10.171, 17.175], [9.939, 3.015, 22.661], [2.942, 0.572, 22.601], [8.193, 7.111, 22.235], [2.941, 3.013, 22.659], [6.545, 9.91, 18.952], [9.902, 9.995, 19.021], [1.194, 8.581, 20.837], [9.938, 5.822, 22.603], [2.945, 9.697, 21.134], [2.877, 1.727, 15.418], [7.349, 8.917, 15.203], [8.011, 2.172, 16.164], [3.972, 1.137, 12.784], [2.022, 5.445, 12.774], [8.253, 0.424, 14.553], [0.628, 1.981, 15.577], [3.981, 6.033, 15.213], [5.088, 1.74, 16.597]]}, "structure_after_r2SCAN": {"cell_angstrom": [10.5, 10.5, 28.0], "elements": "O O Si O O O O Si Si O O Si O O O Si O O Si Si Si O O Si O O O Si O O Si Si O O O O O Si Si O O O Si Si O O Si O O Si O O O O O O O O O Si O Si Si O O O O Si Si O O Si O Hf O Hf O Hf Hf O O Hf Hf O O O O Hf O O O O O O O Hf O Hf O Hf O Hf O O Hf O O Hf O O O Hf O Hf O O O O O Hf O O O Hf O O O O Hf Hf O Hf Hf Hf O O O Hf O O O O O Hf La O O O Ca La O Ca O", "tags": "011101000101001110010010000011001100010010101110111010100001101011110111112211121121222211222112111112122111222222221111121112121221121222211222111111111", "positions_angstrom": [[2.293, 9.936, 7.311], [7.918, 0.533, 9.937], [5.224, 7.512, 12.194], [2.664, 5.566, 10.813], [10.026, 10.475, 7.517], [9.757, 5.964, 12.16], [7.614, 9.796, 6.208], [3.198, 8.731, 6.717], [0.568, 2.601, 8.784], [6.572, 0.362, 13.172], [9.346, 1.275, 5.42], [5.245, 0.068, 12.332], [1.461, 1.271, 8.792], [9.196, 4.045, 5.551], [5.666, 3.207, 12.392], [6.65, 6.202, 9.88], [4.636, 9.049, 12.41], [6.15, 9.936, 8.363], [1.002, 10.329, 8.211], [7.046, 3.797, 11.854], [3.392, 6.002, 7.593], [3.493, 7.612, 7.87], [7.668, 4.639, 13.093], [0.441, 7.893, 5.917], [5.853, 1.203, 6.402], [0.282, 7.858, 7.558], [1.754, 5.787, 7.66], [6.083, 5.442, 6.859], [8.116, 6.873, 10.124], [5.416, 0.336, 10.746], [0.398, 6.431, 8.369], [9.341, 2.633, 6.34], [6.809, 4.695, 10.529], [3.604, 3.078, 10.752], [2.081, 8.043, 5.645], [0.166, 2.857, 7.242], [4.703, 9.292, 6.235], [2.928, 4.331, 9.892], [6.062, 10.117, 6.747], [10.09, 9.16, 5.336], [3.246, 3.518, 13.445], [6.029, 2.026, 8.862], [7.25, 7.635, 14.388], [9.2, 10.286, 6.111], [0.711, 9.547, 9.619], [1.477, 3.762, 9.382], [0.247, 9.7, 11.148], [9.614, 5.577, 7.773], [9.91, 0.59, 11.569], [4.104, 2.81, 12.261], [9.745, 2.476, 9.699], [6.267, 6.156, 8.302], [6.73, 7.59, 12.872], [4.55, 5.86, 6.392], [1.492, 9.591, 12.142], [10.116, 6.56, 5.405], [7.469, 5.895, 6.086], [5.995, 3.833, 6.863], [8.076, 2.392, 7.32], [6.359, 0.566, 9.497], [4.332, 6.45, 12.946], [9.087, 5.544, 6.196], [8.908, 1.548, 10.685], [3.85, 4.76, 8.563], [9.69, 8.5, 11.481], [3.177, 9.716, 15.079], [5.551, 7.113, 10.64], [9.505, 6.995, 10.916], [6.465, 2.39, 7.345], [8.096, 2.544, 11.678], [0.238, 6.638, 9.93], [9.024, 5.421, 13.527], [3.759, 7.165, 17.225], [8.676, 1.234, 18.222], [5.138, 0.958, 20.359], [8.63, 2.22, 21.938], [8.563, 6.672, 14.431], [1.716, 6.035, 18.084], [10.347, 3.659, 16.128], [6.876, 3.371, 22.366], [8.546, 4.842, 16.724], [7.026, 8.901, 16.969], [10.376, 4.806, 20.835], [10.397, 2.428, 18.028], [5.138, 6.208, 20.353], [10.383, 0.929, 22.312], [1.627, 0.963, 20.354], [5.132, 7.467, 21.935], [6.867, 4.866, 18.693], [6.663, 7.372, 18.222], [10.386, 8.621, 22.364], [8.634, 8.936, 20.551], [5.135, 8.935, 20.546], [6.929, 2.283, 18.452], [2.009, 7.066, 14.32], [5.131, 2.22, 21.938], [10.082, 4.471, 14.256], [5.134, 5.991, 18.179], [8.647, 10.407, 16.72], [6.865, 3.537, 16.877], [10.586, 9.45, 14.887], [1.628, 2.22, 21.936], [6.162, 7.36, 15.558], [1.627, 3.687, 20.545], [1.63, 7.471, 21.931], [3.394, 10.19, 18.746], [5.333, 4.834, 16.557], [1.763, 8.903, 13.966], [6.887, 0.93, 22.309], [5.13, 3.682, 20.543], [3.38, 6.178, 22.297], [10.383, 10.058, 20.838], [8.626, 6.213, 20.354], [3.379, 4.801, 20.832], [8.628, 3.686, 20.547], [1.622, 6.211, 20.351], [5.168, 9.834, 16.912], [3.375, 5.074, 18.767], [1.372, 7.953, 17.462], [10.398, 9.242, 16.88], [8.97, 7.858, 17.283], [3.38, 8.618, 22.363], [3.327, 2.044, 17.759], [5.197, 1.032, 18.101], [1.418, 4.856, 16.576], [6.881, 6.178, 22.311], [10.367, 5.409, 18.715], [6.88, 8.62, 22.368], [3.21, 9.112, 17.032], [6.886, 10.053, 20.84], [8.638, 0.962, 20.356], [1.58, 1.31, 18.325], [8.506, 6.15, 18.212], [6.879, 4.805, 20.837], [1.609, 10.493, 16.875], [10.378, 3.372, 22.364], [3.38, 0.929, 22.305], [8.632, 7.468, 21.939], [3.379, 3.37, 22.363], [6.98, 10.248, 18.659], [10.324, 10.349, 18.712], [1.633, 8.938, 20.541], [10.377, 6.179, 22.307], [3.384, 10.054, 20.838], [3.196, 1.862, 15.219], [7.718, 9.088, 14.93], [8.459, 2.387, 16.1], [4.075, 1.2, 12.751], [1.965, 5.413, 12.795], [8.51, 0.652, 14.319], [0.978, 2.249, 15.403], [4.158, 6.189, 15.072], [5.537, 2.023, 16.338]]}, "run_times": ["melt and quench of 2 cells with the learned potential PET-MAD, 64 runs (153 atoms): 2,078 to 5,791 s each on 4 vCPUs (AMD EPYC, Intel Xeon).", "r²SCAN relaxation, 127 runs (153 atoms): 92 to 796 s each on 16 vCPUs (AMD EPYC, Intel Xeon).", "HSE06 single point, 4 runs (153 atoms): 467 to 1,190 s each on 16 vCPUs (AMD EPYC, Intel Xeon)."]}